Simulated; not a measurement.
{"formula": "Tl2BiP2S7", "space_group": "C2/c", "property": "relaxed structure and ground state", "method": {"name": "RPBE", "program": "dft", "in_general": "The crystal is relaxed with density functional theory in a plane-wave PAW code, using RPBE, a GGA functional, with spin. DFT starts from a learned potential's guess (PET-MAD or PET-OMat) where that lies near the starting structure, and from the starting structure too where the guess goes far. A few collinear magnetic orders are tried wherever a moment survives, and the relaxation keeps the starting symmetry unless such an order lowers it. All this is at 0 K, for perfectly ordered crystals, without zero-point energy, spin–orbit coupling, a Hubbard U or long-range dispersion forces.", "caveats": ["Spin–orbit coupling, which is left out, may narrow this gap. In our tests on 266 insulators with bismuth, pooled over methods from PBE and r²SCAN to hybrids and G₀W₀, it took 0.45 eV off the gap in the median, and up to 1.7."]}, "values": {"volume_Å3_per_atom": 32.46, "density_g_per_cm3": 3.85, "formation_energy_eV_per_atom": -0.379, "band_gap_eV": 2.26, "least_direct_gap_eV": 2.26, "magnetic_order": "none"}, "structure": {"cell": {"a": 24.437, "b": 7.073, "c": 20.513, "beta": 118.49}, "sites": [["Tl", "8f", -0.0017, 0.0989, 0.3702], ["Tl", "8f", 0.1747, 0.5253, 0.5303], ["Bi", "8f", 0.1656, 0.4104, 0.7469], ["P", "8f", 0.0494, 0.4486, 0.8007], ["P", "8f", 0.1692, 0.0089, 0.1422], ["S", "8f", 0.0374, 0.4511, 0.8915], ["S", "8f", 0.0948, 0.2076, 0.7935], ["S", "8f", 0.1125, 0.2222, 0.5962], ["S", "8f", 0.0948, 0.322, 0.2878], ["S", "8f", 0.1161, 0.2506, 0.1126], ["S", "8f", 0.2151, 0.032, 0.7574], ["S", "8f", 0.2378, 0.0307, 0.1095]], "relaxed_in": "RPBE", "starting_structure": "a measured one from the Crystallography Open Database", "before_relaxation": {"space_group": "C2/c", "cell": {"a": 22.964, "b": 6.694, "c": 18.472, "beta": 121.2}, "sites": [["Tl", "8f", 0.011, 0.0234, 0.3864], ["Tl", "8f", 0.1819, 0.4988, 0.5269], ["Bi", "8f", 0.1605, 0.4558, 0.7454], ["P", "8f", 0.0488, 0.4824, 0.8112], ["P", "8f", 0.1624, 0.0021, 0.1348], ["S", "8f", 0.0242, 0.4837, 0.8996], ["S", "8f", 0.0985, 0.2295, 0.8104], ["S", "8f", 0.0986, 0.2356, 0.5827], ["S", "8f", 0.1015, 0.2754, 0.3088], ["S", "8f", 0.1048, 0.252, 0.0982], ["S", "8f", 0.2168, 0.0349, 0.7642], ["S", "8f", 0.2305, 0.0085, 0.0931]]}}, "measured": ["Measured at 175 K: a = 22.964 Å, b = 6.694 Å, c = 18.472 Å and β = 121.20° (McGuire et al., Chemistry of Materials, 2005; COD 4000519). The relaxed volume is 28.3% larger. In the measured cell, the relaxed fractional coordinates put the farthest atom 0.58 Å from its measured place. One P atom's nearest P in the measured crystal lies at 2.21 Å, and in the relaxed one those two lie 2.32 Å apart. One Bi atom's 7 nearest S in the measured crystal lie at a mean of 2.91 Å, and in the relaxed one the same atoms lie at a mean of 2.99 Å. Either the calculation or the measurement may be at fault, since published coordinates are often much less sure than the cell."], "notes_on_the_results": {"notes": ["Relaxed Tl₂BiP₂S₇: space group C2/c, 48 atoms in the primitive cell, 32.46 Å³ per atom, 3.85 g/cm³", "Neighbours: Tl1 has 6 S at 3.17 to 3.84 Å [2 more S at 3.98 to 4.03 Å]. Tl2 has 4 S at 3.12 to 3.53 Å [TlS₄, all to one side, with angles of 61 to 125°; 1 more S at 3.88 Å]. Bi has 7 S at 2.75 to 3.41 Å. P1 has 3 S (1 at 2.02, 1 at 2.05 and 1 at 2.08 Å) and 1 P at 2.32 Å. P2 has 4 S at 2.05 to 2.10 Å. S1 has 1 P at 2.02 Å and 2 Tl at 3.21 and 3.29 Å. S2, S4 and S7 have 1 P at 2.05 to 2.09 Å, 1 Bi at 2.75 to 2.94 Å (P–S–Bi 88 to 94°) and 1 Tl at 3.34 to 3.72 Å. S3 has 1 P at 2.06 Å, 1 Bi at 3.03 Å and 1 Tl at 3.27 Å. S5 has 1 P at 2.05 Å, 2 Tl at 3.12 and 3.17 Å and 1 Bi at 3.41 Å. S6 has 1 P at 2.10 Å and 2 Bi at 2.90 and 3.08 Å. The shortest Bi–P distance is 3.52 Å and Tl–P 3.94 Å.", "DFT ends in this structure both from the starting structure and from a learned potential's guess.", "Formation energy: −0.379 eV per atom, from hcp Tl (space group P6_3/mmc), rhombohedral Bi (space group R-3m), black P (space group Cmce; measured enthalpies usually start from red P or else from white P, which lies higher) and orthorhombic S₈ (space group Fddd).", "Magnetism: no moments survive from a start with parallel spins.", "Band gap (RPBE): 2.26 eV, direct, at a point near k = (0.28, 0, 0.25). The valence bands are as high at the zone-boundary point k = (1, 0, 0), to within 0.01 eV. Spin–orbit coupling, which is left out, may narrow this gap. In our tests on 266 insulators with bismuth, pooled over methods from PBE and r²SCAN to hybrids and G₀W₀, it took 0.45 eV off the gap in the median, and up to 1.7. Here k is in the reciprocal axes of the conventional cell."]}, "run_times": {"this_calculation": ["The learned potential PET-MAD, first guess at the structure, which DFT may not use (48 atoms): 35 s on 4 vCPUs (AMD EPYC).", "RPBE single point, 2 runs (48 atoms, 10 k-points, spin-polarised): 13 to 14 s each on 16 vCPUs (AMD EPYC).", "RPBE relaxation, 5 runs (48 atoms): from 8 s (5 k-points, 2 steps) to 47 s (10 k-points, 12 steps) on 16 vCPUs, summing to 1.9 min.", "RPBE single point with band energies, 2 runs (48 atoms, 12 k-points): 22 s (bands at 27 k-points) and 23 s (bands at 29 k-points) on 16 vCPUs (AMD EPYC).", "Together these used 52 vCPU-minutes."]}}